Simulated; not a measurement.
{"property": "core-level binding energies and their shifts (XPS)", "surface": "α-cristobalite SiO₂(101) with 4.9 single silanols per nm²", "species": "Al(tBu)3 (tris(tert-butyl)aluminium), adsorbed whole. Its Al is bonded to 1 O of the surface.", "structure_from": "r²SCAN+rVV10 in our DFT code relaxed it, after a search with a learned potential. It's the lowest structure found in which the adsorbate stays whole, and its reactions, which may lead lower, weren't searched for. In that functional it lies at -1.57 eV from the clean slab and the free adsorbate.", "series": ["Core levels after adsorption of compounds of Al on α-cristobalite SiO₂(101) with 4.9 single silanols per nm², changing the ligands", "Core levels after adsorption of Al(tBu)3 on the metals, nitrides and oxides that meet in selective deposition, changing the surface"], "slab": "The slab was cut from the bulk crystal, with two sheets of tetrahedra. Its lowest layers are held at the bulk's places, and their cut bonds are capped with H. Its top was annealed with the learned potential PET-MAD-S 1.6, and r²SCAN+rVV10 then chose among several forms. Here its cell has 64 O, 32 Si, 43 H, Al and 12 C in all, on 1.63 nm², which makes 0.61 of the added species per nm².", "definition": "A binding energy is the energy that takes one electron out of that atom's core shell, with the other electrons relaxed and the nuclei held, as in the main line of an X-ray photoelectron spectrum (XPS). It counts from the clean face's vacuum level, with the substrate's own lines held where they are on the clean face, as spectra are aligned in practice. A measured spectrum counts from the sample's Fermi level, and so lies several eV lower, so it's the distances between the lines here, the substrate's included, that compare with one. A shift is this line less the other, so that a positive one is a higher binding energy. Its initial-state part is the change in the depth of the shell's Kohn–Sham level without a hole, and its final-state part is the rest, which is negative where the hole is better screened. Satellites, multiplets and vibrations are left out.", "method": "Plane-wave PAW DFT in VASP 6.6.1, in r²SCAN, HSE06 and PBEsol, all on that one structure, with a cutoff of 450 eV, real-space projectors, Gaussian smearing of 0.05 eV, the Γ point, and the Coulomb kernel cut off across the vacuum. The PAW files are O, Si_GW, H, Al_GW and C. Each energy is the difference of two self-consistent total energies, with and without the hole (ΔSCF). The hole is spherical and has no spin, and the rest of the core is frozen. The runs have no spin. The electron leaves the slab. Our own classical correction turns the thin slab, with a hole in every cell, into a thick solid with one hole. It treats the hole as a charge in a layered dielectric (after Komsa and Pasquarello, Phys. Rev. Lett. 110, 095505, 2013), whose permittivity is the slab's own answer to a field in r²SCAN. With a hole the bands' fillings are held, with few or no empty bands, so VASP's warnings of too few bands and of their order are expected. The energy is minimised until a step gains under 3 meV, or for at most 16 steps (twice, if those still gain over 30), in PBEsol from the ground state's orbitals, and then in each other functional from the last one's. That aims at the state which grows out of the ground state, though where the hole pulls an empty level down, electrons can drift into it. Charges are Bader's, from critic2, and count the hole's own. They're only a rough guide to a shift, since a hole makes its atom's basin swell, and the border between two atoms of one element moves easily. So a species' gain of Bader electrons overstates what the hole draws from the slab, most of all where its atom is bonded to the surface. A bond here is a distance within about 0.4 Å of the sum of two covalent radii.", "scale": "The calculation gives only differences, so each functional is made to match one measured line of each element, which no shift depends on: Al 2p3/2 at 72.7 eV from the Fermi level in aluminium (as given by Preobrajenski et al., 2021), with HSE06 made to match r²SCAN on AlCl3 gas instead; C 1s at 290.84 eV in CH4 gas (as given by Wang and Chong, 2025); O 1s at 539.9 eV in H2O gas (as given by Ozaki et al., 2016); Si 2p3/2 at 107.1 eV in SiH4 gas (our estimate from the 107.3 eV that Ozaki et al., 2016 give for Si 2p, which we take for the doublet's centre). ", "known_errors": "Our lab check was on OH, water and small molecules on oxides, half of them on TiO₂. r²SCAN missed 14 measured shifts between two lines of one element in one sample by 0.30 eV on average, or 11% of their mean size (HSE06 by 0.31 eV and PBEsol by 0.29 eV), and by 1.1 at most, and had the right sign in 14 of the 14 of 0.2 eV or more. It missed 4 distances between lines of unlike elements by 0.34 eV on average, or 0.16% (HSE06 by 0.26 eV and PBEsol by 0.53 eV), and by 0.5 at most. That met our own marks. It had no case like this one, with such a species on this sort of substrate, so these values' errors may be larger. The scale of Al is set in a metallic crystal, and carries over to other materials less well. On such scales r²SCAN's binding energies of gases were off from measurements by -0.1 to +0.1 eV for Sn, -1.2 to -0.3 eV for Ti, -1.1 to -0.3 eV for Cr, +0.3 to +0.4 eV for Fe and +0.2 to +0.9 eV for Co (at most 0.3%), and no other element was tested. A distance between such a line and another element's has that error too, and shifts between like compounds should be surer. On the molecules by which we chose the PAW files, r²SCAN's shifts differed on average from those of all-electron PySCF, whose whole core relaxes, by 0.15 eV for Al (6%; 6 molecules; 0.09 eV in the final-state part alone), 0.05 eV for C (1%; 10 molecules; 0.03 eV in the final-state part alone), 0.03 eV for O (2%; 8 molecules; 0.05 eV in the final-state part alone) and 0.18 eV for Si (7%; 6 molecules; 0.11 eV in the final-state part alone). In tests on a few insulators and semiconductors, a line moved by 0.03 eV on average and 0.16 at most with the holes twice as far apart, at the same coverage (21 holes, in PBEsol); by 0.03 eV on average and 0.10 at most with a thicker slab (9 holes, in PBEsol); by 0.01 eV on average and 0.08 at most with a finer k-mesh (15 holes, in PBEsol); by 0.03 eV on average and 0.13 at most with a cutoff of 600 eV and exact projectors (9 holes, in r²SCAN). Between our thin slabs of one compound, the distance of the substrate's own lines from each other varies by up to about 0.4 eV (0.7 in SrTiO₃). No shift of a surface species from a free molecule was checked against measurements, and such a one also has the error of the face's vacuum level. The lines are for this coverage, and include the field of the species in the other cells. In three PBEsol tests outside metals, a quarter of the coverage moved a line by 0.14 to 0.37 eV, or 14 to 27% of the species' change to the vacuum level. A line also depends on its structure: bonds 0.02 Å shorter moved one molecule's Hf 4f by 0.22 eV.", "substrate": {"about": "Its own lines are of a hole on one atom near the clean slab's middle, which is only 4 Å under its outermost atoms, moved by their initial-state shifts to the mean of that element's atoms there.", "binding_energy_eV": {"Si 2p3/2": {"r²SCAN": 108.64, "HSE06": 108.69, "PBEsol": 108.4}, "O 1s": {"r²SCAN": 537.97, "HSE06": 537.95, "PBEsol": 537.94}}, "electronic_permittivity_in_the_slab's_middle_in_r²SCAN": 2.2, "change_of_the_vacuum_level_from_the_clean_face's_in_r²SCAN_eV": 0.19}, "lines": [{"line": "Al 2p3/2", "atom": "Al1", "which_is": "Al in Al(tBu)3, bonded to 3 C, and to O of the surface", "atoms_like_it_with_itself": 1, "bond_lengths_ang": {"C": [2.02, 2.02, 2.02], "surface O": [2.03]}, "height_over_the_clean_face's_outermost_heavy_atom_ang": 2.0, "binding_energy_eV": {"r²SCAN": 77.59, "HSE06": 77.54, "PBEsol": 77.53}, "shifts": [{"from": "free Al(tBu)3's Al bonded to 3 C", "eV": {"r²SCAN": -1.07, "HSE06": -1.11, "PBEsol": -1.13}, "initial-state_part_in_r²SCAN_eV": -0.47, "final-state_part_in_r²SCAN_eV": -0.6}], "in_r²SCAN": {"bader_charge_without_and_with_the_hole_e": [2.27, 2.22], "species'_gain_of_bader_electrons_with_the_hole": 0.11, "correction_for_the_hole's_images_already_included_eV": 2.28}}, {"line": "C 1s", "atom": "C2", "which_is": "C in Al(tBu)3, bonded to 3 C and Al", "atoms_like_it_with_itself": 3, "bond_lengths_ang": {"C": [1.53, 1.53, 1.53], "Al": [2.02]}, "height_over_the_clean_face's_outermost_heavy_atom_ang": 2.4, "binding_energy_eV": {"r²SCAN": 288.58, "HSE06": 288.64, "PBEsol": 288.75}, "shifts": [{"from": "free Al(tBu)3's C bonded to 3 C and Al", "eV": {"r²SCAN": -0.81, "HSE06": -0.82, "PBEsol": -0.82}, "initial-state_part_in_r²SCAN_eV": -0.33, "final-state_part_in_r²SCAN_eV": -0.48}], "in_r²SCAN": {"bader_charge_without_and_with_the_hole_e": [-0.51, -1.2], "species'_gain_of_bader_electrons_with_the_hole": 0.06, "range_of_the_like_atoms'_initial-state_shifts_from_this_one_eV": [-0.07, 0.1], "correction_for_the_hole's_images_already_included_eV": 2.29}}, {"line": "C 1s", "atom": "C3", "which_is": "C in Al(tBu)3, bonded to 3 H and C", "atoms_like_it_with_itself": 9, "bond_lengths_ang": {"H": [1.09, 1.09, 1.11], "C": [1.53]}, "height_over_the_clean_face's_outermost_heavy_atom_ang": 1.2, "binding_energy_eV": {"r²SCAN": 289.26, "HSE06": 289.27, "PBEsol": 289.25}, "shifts": [{"from": "free Al(tBu)3's C bonded to 3 H and C (the mean of 9 such atoms, at 290.10 eV in r²SCAN, which lie from 290.03 to 290.24)", "eV": {"r²SCAN": -0.84, "HSE06": -0.85, "PBEsol": -0.88}, "initial-state_part_in_r²SCAN_eV": -0.11, "final-state_part_in_r²SCAN_eV": -0.73}], "in_r²SCAN": {"bader_charge_without_and_with_the_hole_e": [-0.05, -1.13], "species'_gain_of_bader_electrons_with_the_hole": 0.05, "range_of_the_like_atoms'_initial-state_shifts_from_this_one_eV": [-0.18, 0.24], "correction_for_the_hole's_images_already_included_eV": 2.22}}, {"line": "O 1s", "atom": "O4", "which_is": "surface O bonded to H and Si, and to Al of the species", "atoms_like_it_with_itself": 1, "bond_lengths_ang": {"H": [0.98], "Si": [1.66], "species Al": [2.03]}, "height_over_the_clean_face's_outermost_heavy_atom_ang": 0.2, "binding_energy_eV": {"r²SCAN": 539.29, "HSE06": 539.25, "PBEsol": 539.16}, "shifts": [{"from": "the substrate's own line", "eV": {"r²SCAN": 1.32, "HSE06": 1.3, "PBEsol": 1.22}, "initial-state_part_in_r²SCAN_eV": 1.27, "final-state_part_in_r²SCAN_eV": 0.05}], "in_r²SCAN": {"bader_charge_without_and_with_the_hole_e": [-1.54, -0.94], "correction_for_the_hole's_images_already_included_eV": 2.16}}], "agreement_of_the_functionals": {"shifts_whose_sign_they_agree_on": 4, "shifts_whose_sign_they_disagree_on": 0, "their_mean_span": "0.05 eV, or 5% of the shifts' mean size"}, "clean_face's_top_atoms'_binding_energies_in_r²SCAN_eV": ["O bonded to H and Si, 0.3 Å deep: 538.52", "O bonded to 2 Si, 1.3 Å deep: 538.13", "O bonded to 2 Si, 1.9 Å deep: 538.04", "O bonded to 2 Si, 2.9 Å deep: 537.98"], "structure": {"about": "In Å, with z along the outward normal. The atoms with lines are numbered, and the rest of the species and the slab's nearest atoms follow.", "cell_ang": [[12.857, 0.0, 0.0], [-2.052, 12.692, 0.0], [0.0, 0.0, 24.0]], "atoms": ["Al1 0.00 0.00 0.00", "C2 -1.22 1.57 0.35", "C3 2.83 -0.47 -0.89", "O4 -0.57 -0.57 -1.86", "C -2.68 1.12 0.46", "C -0.85 2.23 1.69", "C -1.14 2.63 -0.75", "H -2.84 0.43 1.29", "H -3.34 1.98 0.64", "H -3.02 0.61 -0.45", "H 0.16 2.65 1.68", "H -1.53 3.06 1.91", "H -0.91 1.53 2.53", "H -1.81 3.48 -0.52", "H -1.45 2.24 -1.73", "H -0.14 3.05 -0.87", "C 1.98 0.43 0.01", "C 2.43 0.22 1.47", "C 2.30 1.88 -0.34", "H 2.58 -0.34 -1.95", "H 3.90 -0.24 -0.76", "H 2.72 -1.53 -0.65", "H 1.88 0.86 2.17", "H 2.31 -0.81 1.80", "H 3.50 0.47 1.58", "H 3.37 2.09 -0.13", "H 2.09 2.12 -1.38", "H 1.75 2.60 0.27", "C -0.74 -1.60 2.34", "C -0.53 -1.77 0.82", "C 0.55 -2.83 0.60", "C -1.84 -2.32 0.24", "H -1.57 -0.93 2.57", "H 0.15 -1.22 2.84", "H -0.98 -2.57 2.80", "H 0.84 -2.92 -0.45", "H 0.20 -3.82 0.94", "H 1.47 -2.62 1.16", "H -2.15 -3.23 0.78", "H -1.74 -2.67 -0.80", "H -2.68 -1.62 0.29", "H -1.16 -1.33 -1.70", "Si -0.50 -0.01 -3.42", "H 4.38 1.85 -1.67", "H 0.30 -4.23 -1.91", "H -3.76 2.46 -1.30", "H -4.58 -0.21 -2.15", "O -0.56 -4.23 -2.36", "O 0.75 0.99 -3.38", "O -1.87 0.76 -3.78", "O -0.34 -1.23 -4.46", "O 4.84 2.24 -2.43", "O -4.44 2.38 -1.98", "O 2.85 -3.99 -2.00", "O 3.23 1.05 -4.26", "O -4.23 -1.09 -2.33", "O 1.94 3.28 -3.97", "O 1.87 -2.40 -3.80", "O -2.96 4.11 -3.37", "Si 1.79 1.73 -4.38", "O 4.46 -2.30 -3.35", "O 1.31 5.33 -2.38", "H 2.21 5.28 -2.03", "O -0.46 4.28 -4.11", "Si 3.17 -3.28 -3.42"]}, "run_times": ["the ground state of a slab in VASP, in PBEsol and then r²SCAN and then HSE06, with its answer to a field (152 atoms): 1,686 s on 16 vCPUs (AMD EPYC).", "a core hole of a slab in VASP, in PBEsol and then r²SCAN and then HSE06, 4 runs (152 atoms): 917 to 1,498 s each on 16 vCPUs (AMD EPYC, Intel Xeon)."]}